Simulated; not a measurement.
{"formula": "Ba4AgCuO6", "space_group": "Cmcm", "property": "electric field gradients and quadrupole couplings", "method": {"name": "r²SCAN+U (U = 3 eV on Cu)", "program": "dft", "known_error": "In our tests on 74 crystals, none a known magnet or with a U, 83 quadrupole couplings lay typically 10% from the measured ones, but small ones can be far off, and in four salts with nearly degenerate d orbitals Fe's Mössbauer splittings were mostly 1.6 to 3 times too large."}, "notes": ["The gradients are for atoms at rest. Vzz is the tensor's principal value of largest size. A coupling is the size of eQVzz/h, for the isotope's tabulated quadrupole moment Q (Stone, IAEA, INDC(NDS)-0833, 2021). A site's number counts its element's sites in the structure's order.", "The remaining notes are on the crystal's structure and ground state.", "In our tests on oxides, the gap in r²SCAN with a U missed measured ones by 0.5 eV on average, and was about as often too wide as too narrow."], "values": {"sites": {"Ag": {"Vzz_1e21_V_per_m2": -18.7, "asymmetry": 0.11}, "Ba1": {"Vzz_1e21_V_per_m2": -2.7, "asymmetry": 0.29, "isotope": "137Ba", "quadrupole_coupling_size_MHz": 15.4, "highest_NQR_line_MHz": 7.82}, "Ba2": {"Vzz_1e21_V_per_m2": 11.7, "asymmetry": 0.71, "isotope": "137Ba", "quadrupole_coupling_size_MHz": 66.7, "highest_NQR_line_MHz": 36.0}, "Cu": {"Vzz_1e21_V_per_m2": -6.39, "asymmetry": 0.41, "Vzz_axis": "at 90° to its shortest bond (to O)", "isotope": "63Cu", "quadrupole_coupling_size_MHz": 34.0, "highest_NQR_line_MHz": 17.5}, "O1": {"Vzz_1e21_V_per_m2": 11.5, "asymmetry": 0.28, "isotope": "17O", "quadrupole_coupling_size_MHz": 7.11, "highest_NQR_line_MHz": 2.1}, "O2": {"Vzz_1e21_V_per_m2": 13.2, "asymmetry": 0.33, "isotope": "17O", "quadrupole_coupling_size_MHz": 8.14, "highest_NQR_line_MHz": 2.39}, "O3": {"Vzz_1e21_V_per_m2": 7.16, "asymmetry": 0.09, "isotope": "17O", "quadrupole_coupling_size_MHz": 4.43, "highest_NQR_line_MHz": 1.33}}}, "structure": {"cell": {"a": 13.138, "b": 5.704, "c": 11.314}, "sites": [["Ag", "4c", 0, 0.4271, 0.25], ["Ba", "8e", 0.3529, 0, 0], ["Ba", "8g", 0.1434, 0.9413, 0.25], ["Cu", "4a", 0, 0, 0], ["O", "8e", 0.1452, 0, 0], ["O", "8f", 0, 0.252, 0.6021], ["O", "8g", 0.1598, 0.4192, 0.25]], "relaxed_in": "r²SCAN+U (U = 3 eV on Cu)", "starting_structure": "a guess, made by putting other elements into another crystal's structure, and relaxing or resizing it with learned potentials"}, "ground_state": {"method": "r²SCAN+U", "program": "dft", "energy_above_hull_meV_per_atom": 0, "magnetic_order": "none"}, "notes_on_the_results": {"notes": ["By Löwdin's projections, Cu's d orbitals hold 9.26 electrons, and dxy + dx²−y² − (dxz + dyz)/2 − dz² is −0.57, with z along the axis of Vzz. These counts move charge from anions to cations, so they compare only between sites with like neighbours, and to about 0.03 electron. A positive imbalance makes Vzz more positive, but uneven p orbitals, which aren't counted, often outweigh it."]}, "run_times": {"this_property": ["r²SCAN+U single point with electric field gradients (24 atoms, 120 k-points): 19 s on 16 vCPUs (AMD EPYC).", "r²SCAN+U single point (24 atoms, 120 k-points): 23 s on 16 vCPUs (AMD EPYC).", "Together these used 11 vCPU-minutes."]}}